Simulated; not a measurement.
{"formula": "Mn2AuN", "space_group": "P2_1/m", "property": "orbital make-up of the electronic states", "method": {"name": "r²SCAN, with Löwdin's projections of the states", "program": "our DFT code", "known_error": "In our tests on 61 crystals, our DFT code and VASP agreed within 0.05 eV on a centre and 1 point on a share nine times in ten, but another choice of orbitals often changes a share by 10 to 60% of itself, and typically moves a centre by 0.1 eV, or by 0.3 for an early metal's d and 0.7 for a metal's p."}, "notes": ["Our DFT code projects the states on free atoms' orbitals, made orthogonal by Löwdin's method, and our own script averages over energy, so counts and shares are approximate.", "A shell's centre is the mean energy of the middle 80% of its filled states, over all its element's atoms, and its marks are the means around their 10% and 90% points. Its count includes its share of the bonds, so a formally empty shell has one too.", "What a shell has below the lowest energy that is counted, as in the 2s bands of N, O and F, is left out, so its count can be short.", "Energies are from the Fermi level, and states are counted down to −12 eV. A shell may have gaps between its marks, so its centre is a mean and needn't be a level. Weight in a distant band can pull a mark far out, and the centre too.", "Densities of states are of both spins, and are converged to about 5%, except beside narrow peaks and in dips. Those at the Fermi level are averaged over about 0.1 eV, so beside a steep edge they take in its tail.", "The rest of the states lies in shells that aren't named, such as most elements' outer s, or in no orbital, as between the atoms. Most metals' empty p shells aren't projected on, so their neighbours' counts and shares take in part of that weight.", "These states are calculated without spin–orbit coupling, which would split Au 5d.", "The remaining notes are on the crystal's structure and ground state.", "r²SCAN can give a metal moments that are too large, or that the real one lacks, and can choose the wrong order.", "r²SCAN's large moments on Mn made several metals' volumes over 5% too large in our tests."], "values": {"filled_shells": {"Mn 3d": {"electrons_per_atom": 5.4, "centre_eV": -3.4, "lower_mark_eV": -6.1, "upper_mark_eV": -1.4}, "Au 5d": {"electrons_per_atom": 9.7, "centre_eV": -4.75, "lower_mark_eV": -6.3, "upper_mark_eV": -2.9}, "N 2p": {"electrons_per_atom": 4.5, "centre_eV": -5.28, "lower_mark_eV": -7.4, "upper_mark_eV": -1.7}}, "states_at_the_fermi_level_per_eV_per_atom": 0.34, "mean_states_per_eV_per_atom_in_ranges_from_the_fermi_level": {"−1.5 to 0 eV": 0.36, "−0.3 to 0 eV": 0.34, "0 to 0.3 eV": 0.36, "0 to 1.5 eV": 0.39}, "shares_at_the_fermi_level_percent": {"Mn 3d": 52, "N 2p": 14, "Au 5d": 6, "the rest": 28}, "states_at_the_fermi_level_per_eV_per_atom_of_its_element": {"Mn 3d": 0.35, "Au 5d": 0.087, "N 2p": 0.18}}, "structure": {"cell": {"a": 2.983, "b": 4.099, "c": 8.53, "beta": 93.53}, "sites": [["Mn", "2e", 0.2294, 0.25, 0.2403], ["Mn", "2e", 0.2434, 0.25, 0.5794], ["Au", "2e", 0.2437, 0.25, 0.9063], ["N", "2e", 0.7362, 0.25, 0.408]], "relaxed_in": "r²SCAN", "starting_structure": "a calculated one from the Alexandria database"}, "ground_state": {"method": "r²SCAN", "program": "our DFT code", "energy_above_hull_meV_per_atom": 28, "magnetic_order": "antiferromagnetic"}, "notes_on_the_results": {"notes": ["Within 1.5 eV of the Fermi level the density of states, per eV and atom and averaged over about 0.1 eV, is highest (0.77) at the upper end of that range. Within 1.5 eV of the Fermi level it is lowest (0.27) at +0.85 eV.", "The remaining notes are on the crystal's structure and ground state.", "The crystal's relaxation began in space group Pmmn with 8 atoms in the primitive cell, and didn't keep that symmetry."]}, "run_times": {"this_property": ["Our DFT code, r²SCAN single point with density of states (16 atoms, 216 k-points, 1,408-point k-mesh for the density of states, spin-polarised): 1.9 min on 16 vCPUs (AMD EPYC)."]}}